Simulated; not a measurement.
{"material": "amorphous B₄₂Al₂₈Si₁₆Ca₁₄ oxynitride with 11% N", "family": "silicate glasses and oxynitrides", "design": {"base": "B", "second": "Si", "second_percent": 16, "third": "Al", "third_percent": 28, "fourth": "Ca", "fourth_percent": 14, "nitrogen": 11}, "nominal_atomic_percent": {"Al": 11.52, "B": 17.27, "Ca": 5.76, "N": 6.48, "O": 52.39, "Si": 6.58}, "method": "One cell of this glass, which learned potentials quenched from the melt and DFT then relaxed. One cell's values scatter about the glass's. Springs kept the hot anions from pairing. So fast a quench leaves more disorder than a real glass has, and the composition may really crystallise or unmix. VASP then calculated the cells in r²SCAN+rVV10 at one k-point, without spin. A cell counts as relaxed if no force is over 0.15 eV/Å. A learned potential proposes how the ions follow a strain or a field, and directions in which it slides are pinned. That can leave one cell's modulus a fifth too high. The moduli are Voigt's averages, an upper bound. Neighbours are counted within 1.32 times the cation's usual distance to its three nearest anions, and their means are over the cations. The mean bond length averages each kind of bond's median. The formation energy is from the elements' crystals and molecules, whose runs had their own cutoff and k-meshes, with no correction. The electrons' responses are plain r²SCAN's. The spectrum is of independent electrons on a finer mesh, with the empty bands raised by HSE06's shift. Tauc's line is fitted where α is 30,000 to 200,000 per cm, and no gap is given where it ends well below the cells' lowest transitions. The index is at 633 nm, from ε∞ in a finite field, with that spectrum's dispersion.", "check_against_measurements": {"summary": "Against measurements on dense films and bulk glasses of oxides and oxynitrides, this method's mean error, and its root-mean-square error in a change, were: density 1% low and 5% (45 cases); Young's modulus 18% low and 21% (29 cases); index 1% high and 3% (34 cases); dielectric constant κ 3% low and 37% (76 cases); Tauc gap 13% low and 23% (31 cases, and 1 with no value). Over amorphous materials of all sorts, they were 1% high and 2% for 50 bond lengths, and 1% high and 13% for 53 coordination numbers. No formation energy or thermal conductivity was compared.", "properties": {"density": {"bar": "met", "least_change_taken_as_resolved": "12%"}, "Young's modulus": {"bar": "missed, with an error in a change of 21% (23% among films), against a bar of 11% and 64% for predicting no change", "least_change_taken_as_resolved": "26%"}, "refractive index": {"bar": "missed, with an error in a change of 4.1% among films, against a bar of 3.5% and 19% for predicting no change", "least_change_taken_as_resolved": "7%"}, "dielectric constant κ": {"bar": "missed, with an error in a change of 37% (45% among films), against a bar of 15% and 90% for predicting no change", "least_change_taken_as_resolved": "57%"}, "Tauc gap": {"bar": "missed, with an error in a change of 23%, against a bar of 9% and 39% for predicting no change", "least_change_taken_as_resolved": "26%"}, "mean bond length": {"bar": "missed, with an error in a change of 2.7% among films, against a bar of 2% and 22% for predicting no change", "least_change_taken_as_resolved": "4%"}, "mean coordination number": {"bar": "missed, with an error in a change of 13% (15% among films), against a bar of 10% and 69% for predicting no change", "least_change_taken_as_resolved": "17%"}}}, "atoms_in_the_cell": {"Al": 11, "B": 17, "Ca": 6, "N": 6, "O": 51, "Si": 6}, "density_g_per_cm3": 2.463, "youngs_modulus_gpa": 69.298, "mean_coordination": 4.0, "mean_bond_length_angstrom": 1.789, "formation_energy_ev_per_atom": -2.719, "static_dielectric_constant": 7.629, "refractive_index": 1.602, "tauc_gap_ev": 6.058, "bulk_modulus_gpa": 52.366, "shear_modulus_gpa": 27.081, "electronic_dielectric_constant": 2.525, "hse06_gap_between_levels_at_gamma_ev": 5.051, "failures": [], "structure_from_the_learned_potential": {"cubic_cell_side_angstrom": 10.665, "positions_angstrom": {"Al": [[7.273, 6.029, 2.641], [2.548, 5.083, 8.545], [6.041, 3.532, 1.177], [3.827, 8.573, 1.81], [9.47, 6.779, 7.228], [5.29, 1.47, 9.491], [8.838, 4.508, 0.65], [3.016, 9.851, 5.394], [4.462, 6.229, 0.097], [7.024, 5.588, 8.745], [0.866, 2.556, 8.139]], "B": [[7.947, 8.037, 0.443], [2.403, 1.821, 4.783], [9.13, 1.187, 8.869], [4.535, 5.936, 2.75], [10.665, 4.427, 6.183], [5.1, 3.693, 7.769], [10.438, 2.27, 1.549], [6.122, 8.027, 9.433], [1.616, 0.889, 0.824], [1.198, 7.684, 2.426], [10.198, 7.121, 0.742], [7.599, 2.985, 9.513], [8.825, 0.413, 5.294], [7.444, 10.12, 9.595], [2.941, 1.05, 9.57], [5.033, 10.059, 3.566], [9.08, 1.277, 3.527]], "Ca": [[2.654, 3.921, 0.702], [0.153, 9.568, 9.51], [8.111, 3.314, 6.434], [6.268, 0.259, 6.656], [4.428, 3.927, 4.494], [10.612, 9.215, 5.12]], "N": [[1.748, 0.423, 4.731], [8.3, 2.271, 8.564], [3.171, 2.455, 5.721], [5.068, 2.221, 7.783], [7.142, 8.774, 10.106], [10.337, 1.56, 2.774]], "O": [[5.924, 6.65, 9.734], [4.0, 4.451, 7.791], [6.54, 2.545, 10.367], [1.43, 3.866, 9.122], [0.748, 7.647, 1.113], [1.878, 0.349, 10.274], [1.79, 0.158, 1.942], [9.918, 5.828, 0.785], [8.503, 10.441, 6.401], [10.48, 1.166, 8.614], [5.872, 0.368, 4.119], [2.411, 1.518, 8.219], [4.34, 9.268, 4.438], [5.48, 2.591, 2.542], [3.829, 8.453, 0.043], [5.724, 5.787, 3.465], [1.055, 2.151, 0.888], [3.925, 0.036, 6.653], [0.071, 7.943, 7.838], [2.186, 2.385, 3.491], [9.553, 2.989, 0.876], [0.198, 4.994, 4.919], [3.697, 2.022, 10.289], [8.746, 10.625, 9.57], [6.424, 2.708, 4.984], [9.6, 7.288, 5.546], [9.087, 10.484, 4.035], [9.745, 5.047, 7.017], [7.403, 4.563, 1.65], [7.929, 4.391, 9.762], [4.583, 6.944, 1.76], [7.996, 6.81, 8.079], [2.012, 6.241, 7.347], [3.98, 0.039, 9.279], [2.939, 5.881, 10.047], [5.191, 8.538, 8.53], [9.337, 8.099, 0.227], [6.337, 4.359, 7.7], [1.952, 8.578, 6.024], [2.405, 8.702, 8.557], [4.874, 9.894, 2.237], [3.467, 5.164, 2.901], [6.468, 0.19, 9.06], [4.869, 4.576, 0.517], [7.451, 7.334, 1.457], [8.688, 5.833, 3.61], [2.361, 8.246, 2.711], [7.883, 1.647, 2.872], [0.454, 3.215, 6.554], [9.033, 1.757, 5.012], [0.319, 7.288, 3.445]], "Si": [[6.46, 1.848, 3.619], [1.666, 7.775, 7.403], [1.244, 1.051, 3.228], [3.638, 1.609, 7.053], [3.824, 9.091, 9.246], [10.024, 6.279, 4.339]]}}, "structure_relaxed_by_dft": {"cubic_cell_side_angstrom": 10.645, "positions_angstrom": {"Al": [[7.23, 6.037, 2.628], [2.526, 5.049, 8.541], [6.027, 3.514, 1.138], [3.835, 8.572, 1.794], [9.418, 6.781, 7.223], [5.342, 1.485, 9.41], [8.827, 4.542, 0.685], [3.009, 9.784, 5.378], [4.452, 6.211, 0.066], [7.018, 5.598, 8.741], [0.863, 2.539, 8.116]], "B": [[7.936, 8.041, 0.432], [2.437, 1.778, 4.721], [9.176, 1.174, 8.854], [4.496, 5.932, 2.712], [10.606, 4.426, 6.182], [5.086, 3.696, 7.745], [10.405, 2.262, 1.571], [6.123, 8.037, 9.403], [1.603, 0.869, 0.796], [1.227, 7.711, 2.486], [10.197, 7.146, 0.78], [7.655, 3.01, 9.518], [8.704, 0.36, 5.281], [7.466, 10.116, 9.559], [2.972, 1.089, 9.522], [5.076, 10.053, 3.657], [9.033, 1.236, 3.521]], "Ca": [[2.665, 3.898, 0.719], [0.182, 9.541, 9.538], [7.994, 3.228, 6.455], [6.112, 10.23, 6.638], [4.403, 3.98, 4.5], [10.552, 9.229, 5.217]], "N": [[1.767, 0.366, 4.69], [8.428, 2.323, 8.62], [3.197, 2.418, 5.653], [5.089, 2.233, 7.72], [7.132, 8.784, 10.082], [10.296, 1.525, 2.787]], "O": [[5.897, 6.669, 9.698], [3.971, 4.447, 7.755], [6.571, 2.542, 10.326], [1.412, 3.837, 9.13], [0.759, 7.688, 1.176], [1.91, 0.36, 10.224], [1.729, 0.094, 1.897], [9.93, 5.849, 0.805], [8.375, 10.331, 6.375], [10.513, 1.082, 8.52], [5.867, 0.439, 4.181], [2.44, 1.561, 8.183], [4.491, 9.234, 4.605], [5.437, 2.553, 2.468], [3.857, 8.507, 0.034], [5.676, 5.821, 3.451], [1.032, 2.123, 0.884], [3.86, 0.004, 6.663], [0.053, 7.955, 7.815], [2.19, 2.32, 3.419], [9.536, 3.029, 0.939], [0.167, 5.011, 4.921], [3.742, 2.039, 10.258], [8.774, 10.608, 9.571], [6.417, 2.909, 4.85], [9.536, 7.297, 5.549], [9.036, 10.419, 4.031], [9.667, 5.046, 7.007], [7.366, 4.559, 1.66], [7.932, 4.433, 9.769], [4.546, 6.936, 1.715], [7.931, 6.866, 8.055], [1.955, 6.207, 7.361], [4.01, 0.071, 9.223], [2.919, 5.889, 10.018], [5.2, 8.555, 8.463], [9.336, 8.113, 0.237], [6.323, 4.373, 7.716], [1.948, 8.519, 6.005], [2.408, 8.681, 8.535], [4.854, 9.867, 2.341], [3.44, 5.135, 2.837], [6.507, 0.196, 8.967], [4.872, 4.57, 0.472], [7.426, 7.325, 1.433], [8.671, 5.887, 3.56], [2.412, 8.251, 2.764], [7.847, 1.618, 2.854], [0.452, 3.226, 6.547], [8.932, 1.703, 5.03], [0.349, 7.318, 3.502]], "Si": [[6.431, 1.907, 3.594], [1.649, 7.748, 7.398], [1.224, 0.991, 3.202], [3.666, 1.606, 7.004], [3.826, 9.111, 9.207], [9.989, 6.302, 4.336]]}}, "run_times": ["melt and quench on the learned potential PET-MAD-S 1.6 (with VASP's single points, to correct its pressure), 6 runs (95 to 102 atoms): 3,041 to 3,330 s each on 4 vCPUs (Intel Xeon).", "r²SCAN+rVV10 relaxation in VASP, 6 runs (95 to 102 atoms): 292 to 790 s each on 16 vCPUs (AMD EPYC, Intel Xeon).", "r²SCAN response to a field in VASP, 4 runs (97 to 102 atoms): 614 to 1,655 s each on 16 vCPUs (AMD EPYC, Intel Xeon).", "r²SCAN+rVV10 force constants in VASP, 4 runs (97 to 102 atoms): 441 to 781 s each on 16 vCPUs (AMD EPYC, Intel Xeon).", "r²SCAN+rVV10 elastic constants in VASP, 5 runs (95 to 102 atoms): 843 to 1,057 s each on 16 vCPUs (AMD EPYC).", "HSE06 levels in VASP, 4 runs (97 to 102 atoms): 154 to 203 s each on 16 vCPUs (AMD EPYC).", "r²SCAN optical spectrum in VASP, 4 runs (97 to 102 atoms): 444 to 731 s each on 16 vCPUs (AMD EPYC, Intel Xeon).", "r²SCAN+rVV10 elastic constants in VASP, with no result: 1,041 s on 16 vCPUs (AMD EPYC)."]}